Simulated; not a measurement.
{"formula": "NaAlP2O7", "space_group": "P2_1/c", "property": "refractive index and optical absorption", "method": {"name": "r²SCAN by independent particles, moved to HSE06's gap, without excitons, local fields, phonons or spin–orbit coupling", "program": "dft", "known_error": "In our tests on 54 crystals with direct gaps over 1.2 eV, it missed the refractive index measured below the gap by 3% on average, while Abbe numbers were about a quarter too high, and absorption near the edge was often only half the measured."}, "notes": ["The onsets share the error of HSE06's gap. In our tests on 19 crystals other than halides to which it gave over 6 eV, HSE06 missed the measured gap, mostly an edge of absorption, by 0.65 eV on average, and was usually too narrow.", "The remaining notes are on the crystal's structure and ground state.", "The gap in r²SCAN is typically 20 to 30% too narrow, by our tests."], "structure": {"cell": {"a": 7.209, "b": 7.679, "c": 9.326, "beta": 111.75}, "sites": [["Na", "4e", 0.2091, 0.0248, 0.2033], ["Al", "4e", 0.2395, 0.0098, 0.7529], ["P", "4e", 0.1708, 0.7925, 0.4546], ["P", "4e", 0.4267, 0.2454, 0.0479], ["O", "4e", 0.0242, 0.5837, 0.8444], ["O", "4e", 0.1426, 0.6037, 0.3993], ["O", "4e", 0.1876, 0.6947, 0.1209], ["O", "4e", 0.3067, 0.2095, 0.8794], ["O", "4e", 0.3134, 0.136, 0.6136], ["O", "4e", 0.3779, 0.6453, 0.9411], ["O", "4e", 0.5002, 0.5814, 0.3559]], "relaxed_in": "r²SCAN", "starting_structure": "a measured one from the Crystallography Open Database"}, "values": {"refractive_index_at_long_wavelengths": 1.59, "electronic_permittivity": 2.53, "refractive_index_at_589_nm": 1.6, "refractive_index_at_589_nm_by_polarisation": {"nearly perpendicular to the bc plane": 1.59, "along b": 1.6, "at 10° from c": 1.6}, "birefringence_at_long_wavelengths": 0.015, "birefringence_at_589_nm": 0.015, "abbe_number": 91, "onset_of_direct_absorption_at_1_per_μm_eV": 8.42, "onset_above_band_gap_eV": 0.96, "onset_of_direct_absorption_at_10_per_μm_eV": 9.41, "direct_absorption_at_589_nm_per_μm": 0, "efficiency_of_an_ideal_solar_cell_0.5_μm_thick_by_direct_absorption_percent": 0.0}, "ground_state": {"method": "r²SCAN", "program": "dft", "energy_above_hull_meV_per_atom": 0, "magnetic_order": "none"}, "notes_on_the_results": {"notes": ["Every transition is moved up by 1.16 eV, which makes the least direct gap 7.46 eV, as in HSE06. That is also its band gap.", "The transition across r²SCAN's least direct gap, at Γ, is forbidden or nearly so: its Kane energy 2|p|²/m is under 0.01 eV. The first transition at that point whose mean Kane energy is 1 eV or more lies 1.20 eV higher.", "Direct absorption that is under 1 per μm, but can still matter in a thick piece, begins at the least direct gap of 7.46 eV.", "Some polarisation reaches 1 per μm at 8.06 eV, and at 8.98 eV all of them do, a spread of 0.92 eV. The first polarisation lies perpendicular to the ab plane and the last at 11° from a, 78° apart.", "Up to 14 eV, the mean ε₂, smoothed, has a peak of 3.2 at 12.2 eV."]}, "run_times": {"this_property": ["HSE06 single point with band energies (44 atoms, 12 k-points, bands at 6 k-points): 38 s on 16 vCPUs (AMD EPYC).", "r²SCAN single point with independent-particle optics, 2 runs (44 atoms, 36 k-points): 18 s (1 k-point for the optics, 80 empty bands) and 7.1 min (119 empty bands) on 16 vCPUs (AMD EPYC).", "Together these used 2.1 vCPU-hours."]}}